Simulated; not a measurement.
{"material": "amorphous SiO₂/largely crystalline HfO₂ with an oxide layer of 75% Al and 25% V", "family": "dipole layers between amorphous silica and largely crystalline hafnia", "design": {"dopant": "V", "codopant": "Al", "share": 75}, "added_cations_1e14_per_cm2": {"Al": 5.44, "V": 1.81}, "method": "Learned potentials made this structure. NEP89 quenched the two films, and PET-MAD relaxed them, and then, with every mass set to 25 u, melted the middle of the stack at 5000 K, held it at 3200 K for 4.5 ps, cooled it to 1400 K in 9 ps and then to 100 K, and relaxed it. r²SCAN at 500 eV (PAW, Γ point, dipole correction) then relaxed it for up to 12 steps, towards 0.12 eV/Å. Atoms tagged 0 stayed where the potentials put them, and those tagged 2 moved as one body. The undoped stacks' and crystalline oxides' values were calculated beforehand in the DFT code, with the same PAW files. A threshold shift is the vacuum step of a blank, which is the same stack with a layer of HfO₂, less this stack's.", "check_against_measurements": "This method missed its check: for six elements, differences between mean shifts were 0.32 V off, where 0.25 was allowed and predicting no change gives 0.44. That supports a large change's direction, and not its size. The other quantities are unchecked. Measured with Al alone, in other stacks: +40 mV for each 10¹⁴/cm² (Suarez-Segovia et al., IEEE Electron Device Letters), and +0.12 V for 0.56 nm of its oxide (Zheng et al., IEEE Transactions on Electron Devices, 2022). No measured shift was compared for V.", "limits": "There is no silicon channel, gate metal or fixed charge, and the layer was put at the interface by hand. The potentials have no explicit long-range electrostatics. PET-MAD's energies favour large dipoles more than r²SCAN's do, so it probably exaggerates differences between layers. The slab's free faces can set its gap. The melt's height is fixed by an assumed volume for each oxide, which the added thickness mostly repeats.", "note": "This is one small glass. Its step scatters from glass to glass by 0.6 to 1.2 V, depending on the layer, so only the mean of many is a prediction. A state's shares are as the DFT code divides it among the atoms, and another division would give other shares.", "zero_of_the_shifts": "The blank only adds HfO₂ to HfO₂, which should shift nothing, yet its vacuum step lies 0.26 ± 0.05 V from that of the stack with no layer, for an unknown cause. So the zero of these shifts is unsure by about that much, and those from the blank were mostly more negative than the measured ones.", "threshold_shift_of_all_cells_V": {"mean": 0.284, "standard_error": 0.077, "cells": 127, "mean_from_the_stack_with_no_layer": 0.555}, "r2SCAN": {"vacuum_step_hafnia_less_silica_eV": -1.61, "slab_gap_eV": 1.567, "highest_filled_state_shares": {"O": 0.95, "Si": 0.03, "Hf": 0.0, "Al": 0.01, "V": 0.0}, "lowest_empty_state_shares": {"O": 0.27, "Si": 0.01, "Hf": 0.01, "Al": 0.01, "V": 0.7}, "threshold_shift_V": 0.603, "largest_force_left_eV_per_angstrom": 0.072, "dopants": {"Al": {"effective_coordination_number": 3.91, "oxygen_bond_angstrom": 1.774, "share_of_its_oxygens_on_Si": 0.29, "share_of_its_oxygens_on_Hf": 0.59}, "V": {"effective_coordination_number": 4.44, "oxygen_bond_angstrom": 1.794, "share_of_its_oxygens_on_Si": 0.1, "share_of_its_oxygens_on_Hf": 0.8}}, "Si_O_Si_bridges": 43, "oxygens_on_one_Si": 10, "O_O_bonds": 0}, "structure_from_the_learned_potentials": {"cell_angstrom": [10.5, 10.5, 29.0], "elements": "O Si O Si O O O O O O Si O Si O O O O Si O Si O O O Si O O Si O O O O Si Si Si O O Si O Si O O O O O O O Si Si Si O Si O Si Si O Si O O O O Si O Si Si O O O O O O Si O O Hf O O Hf Hf Hf Hf O Hf O O Hf O Hf Hf Hf Hf O Hf O O O Hf O O Hf Hf O O O O O O O O O O O Hf Hf O O O O O Hf O Hf Hf O Hf Hf O O O Hf O O O O O O O Hf O O O O O O O Al O O V O O Al O O O Al O Al Al O O O O O Al O V", "tags": "0111001110100100101001000110011000001110001100011101000001111011111110112112122221121222211112211221122221221212112122212112111222211211111212111111111111111111111111", "positions_angstrom": [[3.092, 1.121, 7.674], [0.788, 8.046, 11.854], [5.292, 5.517, 9.896], [5.849, 8.677, 10.959], [2.183, 6.984, 5.882], [3.866, 6.94, 7.923], [1.96, 2.059, 9.878], [10.396, 7.8, 10.494], [4.304, 3.188, 10.857], [9.058, 6.115, 8.592], [3.039, 9.708, 10.56], [5.565, 9.463, 7.515], [1.804, 0.98, 8.639], [0.243, 5.244, 10.086], [3.583, 2.873, 5.859], [0.832, 9.074, 6.521], [7.794, 1.148, 10.202], [8.568, 6.41, 7.081], [2.06, 9.986, 9.291], [7.041, 9.083, 8.077], [3.903, 4.361, 8.156], [2.687, 0.886, 15.199], [1.005, 6.893, 8.194], [4.42, 4.039, 6.642], [9.868, 6.897, 6.192], [5.867, 7.424, 12.033], [5.627, 4.159, 10.776], [9.535, 0.22, 5.513], [8.294, 2.97, 8.142], [3.747, 0.597, 10.969], [4.304, 8.699, 10.412], [8.001, 0.454, 6.045], [0.483, 0.132, 6.247], [3.167, 1.306, 6.068], [6.786, 10.088, 5.308], [8.024, 4.979, 6.458], [2.392, 5.556, 11.609], [0.971, 8.721, 15.992], [10.49, 4.154, 11.218], [7.524, 7.674, 7.323], [7.779, 2.079, 5.867], [0.487, 0.898, 7.694], [6.857, 8.672, 9.645], [5.478, 5.948, 16.941], [7.997, 10.326, 7.575], [5.934, 3.531, 6.849], [3.774, 6.914, 6.278], [8.212, 2.651, 9.74], [3.1, 2.087, 11.14], [1.991, 9.105, 11.666], [7.532, 3.424, 6.791], [3.737, 5.729, 12.447], [3.947, 5.738, 9.03], [5.308, 9.598, 5.918], [4.627, 8.132, 5.567], [0.841, 7.464, 6.67], [4.285, 0.281, 5.501], [6.948, 3.544, 10.16], [6.325, 10.002, 11.755], [8.863, 10.443, 12.267], [7.509, 0.629, 11.735], [4.343, 5.45, 5.814], [10.408, 6.595, 9.356], [5.304, 6.06, 12.763], [9.641, 2.972, 10.48], [1.377, 6.62, 12.291], [1.607, 4.116, 11.699], [2.744, 5.941, 10.076], [2.595, 2.062, 12.666], [1.712, 0.873, 5.436], [5.467, 7.58, 17.165], [9.682, 4.641, 12.492], [3.766, 3.146, 21.686], [4.209, 10.335, 16.075], [7.855, 4.844, 20.071], [8.967, 8.392, 23.64], [4.878, 4.42, 15.562], [10.264, 3.141, 23.268], [2.352, 8.394, 22.168], [5.016, 3.142, 23.27], [6.487, 10.142, 21.878], [9.832, 2.35, 15.918], [10.185, 6.139, 14.999], [9.016, 6.64, 21.683], [9.021, 10.154, 19.539], [8.966, 1.394, 23.64], [10.264, 6.641, 23.268], [10.265, 10.14, 23.269], [7.601, 1.391, 22.165], [1.164, 4.955, 18.326], [0.182, 6.789, 18.251], [6.459, 1.646, 18.383], [5.164, 3.385, 17.732], [9.016, 10.14, 21.683], [3.718, 8.394, 23.644], [6.573, 4.889, 18.414], [7.155, 1.846, 12.724], [3.717, 4.898, 23.644], [2.351, 4.894, 22.169], [3.8, 6.601, 19.611], [5.885, 2.892, 15.066], [0.908, 4.892, 23.691], [3.717, 1.395, 23.643], [8.967, 4.893, 23.641], [1.239, 6.643, 21.88], [2.517, 4.823, 19.946], [9.017, 3.142, 21.682], [6.16, 8.391, 23.688], [2.266, 2.882, 18.109], [6.489, 3.141, 21.88], [0.624, 3.273, 14.678], [5.015, 10.141, 23.27], [3.944, 3.179, 19.528], [8.17, 8.404, 19.966], [6.16, 1.391, 23.691], [4.25, 8.374, 16.412], [1.238, 3.142, 21.881], [1.238, 10.144, 21.88], [7.602, 4.891, 22.165], [7.964, 1.438, 19.951], [2.351, 1.393, 22.169], [9.071, 6.584, 19.509], [7.851, 0.026, 17.749], [7.601, 8.392, 22.165], [1.612, 8.307, 18.083], [6.846, 8.365, 16.701], [0.059, 1.568, 19.488], [3.766, 10.143, 21.685], [5.015, 6.641, 23.269], [6.487, 6.641, 21.878], [3.767, 6.644, 21.684], [7.743, 3.219, 18.041], [8.849, 9.088, 15.07], [0.909, 8.392, 23.692], [5.272, 7.639, 18.77], [2.586, 1.33, 19.972], [9.221, 3.201, 19.496], [5.072, 4.939, 19.774], [10.374, 4.849, 19.838], [0.909, 1.391, 23.692], [7.921, 6.27, 18.0], [6.16, 4.89, 23.69], [2.512, 8.167, 19.904], [8.596, 3.624, 14.828], [7.347, 2.424, 14.325], [6.085, 4.744, 12.212], [5.415, 5.952, 14.357], [7.515, 9.853, 16.04], [5.071, 0.558, 17.541], [6.1, 10.217, 15.168], [2.262, 2.515, 14.291], [0.393, 1.064, 17.079], [2.645, 6.41, 17.896], [0.136, 0.64, 14.63], [1.234, 0.021, 15.913], [10.253, 3.636, 17.56], [9.934, 4.639, 14.182], [10.312, 7.816, 14.964], [3.161, 3.783, 15.088], [0.019, 8.535, 13.262], [2.391, 10.284, 17.544], [0.164, 9.379, 18.906], [5.329, 1.864, 19.908], [9.644, 10.08, 13.693], [8.151, 1.177, 15.442], [1.591, 1.332, 18.58]]}, "structure_after_r2SCAN": {"cell_angstrom": [10.5, 10.5, 29.0], "elements": "O Si O Si O O O O O O Si O Si O O O O Si O Si O O O Si O O Si O O O O Si Si Si O O Si O Si O O O O O O O Si Si Si O Si O Si Si O Si O O O O Si O Si Si O O O O O O Si O O Hf O O Hf Hf Hf Hf O Hf O O Hf O Hf Hf Hf Hf O Hf O O O Hf O O Hf Hf O O O O O O O O O O O Hf Hf O O O O O Hf O Hf Hf O Hf Hf O O O Hf O O O O O O O Hf O O O O O O O Al O O V O O Al O O O Al O Al Al O O O O O Al O V", "tags": "0111001110100100101001000110011000001110001100011101000001111011111110112112122221121222211112211221122221221212112122212112111222211211111212111111111111111111111111", "positions_angstrom": [[3.092, 1.121, 7.674], [0.813, 8.02, 11.809], [5.299, 5.527, 9.89], [5.83, 8.648, 10.924], [2.183, 6.984, 5.882], [3.866, 6.94, 7.923], [1.985, 2.059, 9.873], [10.404, 7.763, 10.477], [4.352, 3.167, 10.793], [9.058, 6.115, 8.592], [3.043, 9.689, 10.524], [5.565, 9.463, 7.515], [1.804, 0.98, 8.639], [0.256, 5.193, 10.026], [3.583, 2.873, 5.859], [0.832, 9.074, 6.521], [7.747, 1.128, 10.127], [8.568, 6.41, 7.081], [2.05, 9.981, 9.278], [7.041, 9.083, 8.077], [3.903, 4.361, 8.156], [2.637, 0.872, 15.048], [1.005, 6.893, 8.194], [4.42, 4.039, 6.642], [9.868, 6.897, 6.192], [5.839, 7.409, 12.012], [5.652, 4.164, 10.752], [9.535, 0.22, 5.513], [8.294, 2.97, 8.142], [3.764, 0.567, 10.941], [4.29, 8.664, 10.367], [8.001, 0.454, 6.045], [0.483, 0.132, 6.247], [3.167, 1.306, 6.068], [6.786, 10.088, 5.308], [8.024, 4.979, 6.458], [2.382, 5.516, 11.601], [0.97, 8.683, 15.843], [10.467, 4.134, 11.177], [7.524, 7.674, 7.323], [7.779, 2.079, 5.867], [0.487, 0.898, 7.694], [6.862, 8.65, 9.64], [5.494, 5.924, 16.864], [7.997, 10.326, 7.575], [5.934, 3.531, 6.849], [3.774, 6.914, 6.278], [8.211, 2.632, 9.722], [3.156, 2.072, 11.09], [2.005, 9.094, 11.646], [7.532, 3.424, 6.791], [3.732, 5.652, 12.437], [3.947, 5.738, 9.03], [5.308, 9.598, 5.918], [4.627, 8.132, 5.567], [0.841, 7.464, 6.67], [4.285, 0.281, 5.501], [6.987, 3.566, 10.158], [6.262, 9.994, 11.709], [8.819, 10.376, 12.15], [7.47, 0.59, 11.647], [4.343, 5.45, 5.814], [10.414, 6.566, 9.337], [5.289, 6.042, 12.742], [9.644, 2.915, 10.47], [1.405, 6.612, 12.281], [1.56, 4.104, 11.714], [2.74, 5.911, 10.075], [2.69, 2.106, 12.62], [1.712, 0.873, 5.436], [5.464, 7.562, 17.022], [9.617, 4.662, 12.408], [3.892, 3.063, 21.471], [4.21, 10.298, 15.822], [7.971, 4.764, 19.85], [9.093, 8.31, 23.426], [4.827, 4.385, 15.501], [10.39, 3.058, 23.054], [2.478, 8.311, 21.953], [5.142, 3.059, 23.055], [6.613, 10.059, 21.663], [9.797, 2.27, 15.788], [10.156, 6.095, 14.909], [9.142, 6.558, 21.468], [9.099, 10.055, 19.327], [9.092, 1.312, 23.425], [10.389, 6.558, 23.053], [10.391, 10.058, 23.054], [7.727, 1.309, 21.95], [1.262, 4.878, 18.12], [0.288, 6.702, 18.028], [6.578, 1.545, 18.15], [5.238, 3.356, 17.522], [9.142, 10.058, 21.468], [3.844, 8.312, 23.429], [6.69, 4.82, 18.213], [7.156, 1.819, 12.625], [3.843, 4.815, 23.43], [2.477, 4.812, 21.954], [3.901, 6.517, 19.405], [5.777, 2.874, 14.86], [1.034, 4.809, 23.476], [3.843, 1.312, 23.428], [9.093, 4.81, 23.426], [1.364, 6.561, 21.665], [2.63, 4.735, 19.73], [9.143, 3.059, 21.467], [6.286, 8.308, 23.474], [2.364, 2.798, 17.89], [6.615, 3.058, 21.665], [0.57, 3.22, 14.541], [5.141, 10.058, 23.055], [4.062, 3.104, 19.316], [8.258, 8.312, 19.776], [6.285, 1.308, 23.476], [4.231, 8.356, 16.286], [1.364, 3.059, 21.666], [1.364, 10.061, 21.666], [7.728, 4.809, 21.95], [8.076, 1.365, 19.744], [2.476, 1.31, 21.954], [9.184, 6.52, 19.288], [7.895, -0.104, 17.592], [7.727, 8.309, 21.951], [1.708, 8.227, 17.889], [6.843, 8.304, 16.531], [0.184, 1.509, 19.345], [3.892, 10.06, 21.47], [5.14, 6.558, 23.054], [6.613, 6.558, 21.663], [3.893, 6.562, 21.47], [7.842, 3.127, 17.817], [8.826, 9.033, 14.936], [1.035, 8.309, 23.478], [5.301, 7.684, 18.625], [2.713, 1.273, 19.764], [9.329, 3.123, 19.298], [5.197, 4.871, 19.584], [10.488, 4.779, 19.641], [1.035, 1.308, 23.478], [8.02, 6.212, 17.792], [6.285, 4.808, 23.476], [2.592, 8.068, 19.707], [8.552, 3.573, 14.732], [7.283, 2.41, 14.22], [6.09, 4.737, 12.201], [5.378, 5.958, 14.338], [7.462, 9.792, 15.842], [5.174, 0.565, 17.192], [6.08, 10.056, 14.883], [2.246, 2.534, 14.215], [0.383, 1.002, 16.96], [2.745, 6.33, 17.688], [0.055, 0.598, 14.53], [1.214, -0.02, 15.773], [10.336, 3.558, 17.392], [9.881, 4.603, 14.094], [10.291, 7.767, 14.858], [3.065, 3.796, 15.112], [0.008, 8.502, 13.181], [2.432, 10.256, 17.366], [0.235, 9.251, 18.735], [5.44, 1.771, 19.658], [9.611, 10.02, 13.566], [8.03, 1.144, 15.369], [1.678, 1.276, 18.395]]}, "run_times": ["melt and quench of 2 cells with the learned potential PET-MAD, 64 runs (166 atoms): 2,394 to 5,449 s each on 4 vCPUs (AMD EPYC, Intel Xeon).", "r²SCAN relaxation, 128 runs (166 atoms): 111 to 646 s each on 16 vCPUs (AMD EPYC, Intel Xeon).", "HSE06 single point, 4 runs (166 atoms): 408 to 1,117 s each on 16 vCPUs (AMD EPYC, Intel Xeon)."]}